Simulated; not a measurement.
{"formula": "Hf3TaN", "space_group": "Pm-3m", "property": "surface energy and work function", "of": {"face": "(1 1 1)", "termination": "half a plane of N, with Hf3Ta at 1.28 Å beneath it as cut"}, "method": {"name": "r²SCAN on a slab", "program": "dft", "known_error": "In our r²SCAN tests, work functions were 0.2 eV too low on average and up to 0.7 (37 faces of 16 crystals), and five elements' mean surface energies within 21% of measurement; compounds' are untested."}, "notes": ["The surface stress is rough: in our test on one face of a metal, it went from 0.8 to 1.9 N/m with the mesh and the thickness.", "The cut leaves half of one plane on each side, and a face that ends in a whole plane can have very different values.", "The cut breaks 17.6 Hf–Hf (3.14 Å), 17.6 Hf–Ta (3.14 Å) and 8.8 Hf–N (2.22 Å) bonds per nm², for the two new faces together.", "The slab is bare and stoichiometric. A learned potential (PET-OMat) chose its cut and starting positions, from which r²SCAN relaxed it. A reconstruction may have been missed, and no other thickness was tried.", "The values leave out spin–orbit coupling."], "values": {"surface_energy_J_per_m2": 2.5, "work_function_eV": 4.49, "tensile_surface_stress_averaged_over_directions_N_per_m": 0.6, "outer_atoms_move_out_from_slab_middle_A": {"N": -0.42}}, "structure": {"cell": {"a": 4.44}, "sites": [["Hf", "3c", 0, 0.5, 0.5], ["Ta", "1a", 0, 0, 0], ["N", "1b", 0.5, 0.5, 0.5]], "relaxed_in": "r²SCAN", "starting_structure": "a calculated one from the Alexandria database", "slab": {"atoms": 60, "thickness_A": 15.4, "surface_cell": {"a": 6.28, "b": 10.88, "gamma": 90.0}}}, "ground_state": {"method": "r²SCAN", "program": "dft", "energy_above_hull_meV_per_atom": 82, "magnetic_order": "none"}, "notes_on_the_results": {"notes": ["Another cut of this face gives 2.52 J/m², as the mean of its two sides."]}, "run_times": {"this_property": ["The learned potential PET-OMat, first guess at the structure, which DFT may not use (5 atoms): 12 s on 4 vCPUs (AMD EPYC).", "The learned potential PET-OMat, screening and relaxations of candidate slabs, 3 runs (at most 112 atoms): from 28 s (1 face) to 2.9 min (7 faces) on 16 vCPUs, summing to 4.3 min.", "r²SCAN relaxation in a fixed cell (20 atoms, 81 k-points, cell with vacuum, 5 steps): 3.6 min on 4 vCPUs (Intel Xeon Platinum 8259CL).", "r²SCAN relaxation in a fixed cell, 4 runs (cell with vacuum): from 32 s (30 atoms, 36 k-points, 5 steps) to 88 s (60 atoms, 24 k-points, 5 steps) on 16 vCPUs (AMD EPYC), summing to 4.0 min.", "r²SCAN single point, 4 runs: from 16 s (5 atoms, 2,535 k-points) to 1.9 min (20 atoms, 169 k-points, cell with vacuum) on 4 vCPUs, summing to 4.3 min.", "r²SCAN single point, 5 runs: from 35 s (30 atoms, 81 k-points, cell with vacuum) to 1.7 min (60 atoms, 45 k-points, cell with vacuum) on 16 vCPUs (AMD EPYC), summing to 4.5 min.", "Together these used 4.0 vCPU-hours.", "These runs were for 5 cuts of its faces together."]}}